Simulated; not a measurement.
{"series": "the reactions of one bond (at Si185–O153, one of the stack's own Si–O bonds) in a stack of SiO₂ on the polar faces of GaN, by the reagent", "what_changes": "the reagent", "about": "These values are gathered from the members' own records, and the series may have further members that aren't given here. A pair of members is compared in the methods that have both. The methods disagree on it if two put it in opposite orders, each by more than any stated margin, and it's otherwise too close to tell if one is within that margin. Signs are counted likewise. A percentage is null where the mean size is within the margin. Agreement between methods doesn't show that they're right.", "quantities": [{"quantity": "the barrier from the start, in eV", "methods_and_checks": ["Plane-wave PAW DFT, with waves that fade out about a cutoff of 510 eV and end at 561, the one k-point (¼, ¼, ¼) and 0.01 eV of Gaussian smearing. A learned potential proposed each route, and r²SCAN and HSE06 each relaxed its ends and its elastic band, unless a member's note says otherwise. The other hybrids are single points on HSE06's path, and the other functionals on r²SCAN's. Each member has its own lowest route, so the partner atoms can differ, as well as what the series changes. A route has a start and an end. Each is this route's own local minimum, with the reactants or the products side by side, and their lowest form can lie well under it. Against 10 measured activation energies of H₂'s reaction with dangling bonds and of the H's loss, with zero-point terms, HSE06 was 0.35 eV off on average (16% of their size). That missed our marks, but beat predicting no change between like cases. The others' mean misses were: HISS 0.36 eV (17%), r²SCAN 0.39 eV (18%). At the Si and Ge of a channel, its barriers counted from H₂ in the gas were on average 0.33 eV too low (21%), and its energies to free an H atom 0.48 eV too high (18%). Some of the measured barriers count from H₂ dissolved in the oxide, which could move that first error by 0.1 eV (6%) either way. Those are all in Si, SiGe, SiC or SiO₂, and no other material's, passivant's or step's energy was checked."], "members": [{"member": "HF", "note": "The step is Si–O + HF → Si–F + H–O. The two paths differ in whether Ga137–F267 and Ga137–O151 change, so some of the functionals' spread may come from that.", "HSE06": 1.93, "HISS": 1.95, "r²SCAN": 1.97, "r²SCAN+rVV10": 1.98, "RPBE": 2.0}, {"member": "H₂O", "note": "The step is Si–O + H₂O → Si–OH + H–O. In HSE06 the molecule starts bonded to Ga136, 1.26 eV under the separated parts, so the barrier from the start includes freeing it from there. In HSE06 and r²SCAN the program warned that an end may lie above its minimum, which would make the barrier from it too low. In HSE06 the path passes a well of at least 1.48 eV, so it is more than one step, and only one of its tops was climbed. In HSE06 the path dips at least 0.26 eV under its end on that side of the top, so the barrier from that dip is higher. In r²SCAN the path passes a well of at least 0.96 eV, so it is more than one step, and only one of its tops was climbed. In r²SCAN another route's end, with the products placed otherwise, lies 0.10 eV under this one's, so the barrier from there is that much higher.", "HSE06": 2.17, "HISS": 2.21, "r²SCAN": 2.26, "r²SCAN+rVV10": 2.27, "RPBE": 2.2}, {"member": "NH₃", "note": "The step is Si–O + NH₃ → Si–NH₂ + H–O. In HSE06 the molecule starts bonded to Ga136, 1.34 eV under the separated parts, so the barrier from the start includes freeing it from there.", "HSE06": 3.41, "HISS": 3.59, "r²SCAN": 3.36, "r²SCAN+rVV10": 3.36, "RPBE": 3.16}], "agreement": {"margin": 0.05, "all methods": {"on_each_member's_sign": {"agree": 3, "disagree": 0}, "on_each_pair's_order": {"agree": 3, "disagree": 0}}, "HISS against HSE06": {"on_each_member's_sign": {"agree": 3, "disagree": 0}, "on_each_pair's_order": {"agree": 3, "disagree": 0}, "mean_difference": 0.08, "mean_absolute_difference_as_percent_of_the_mean_size": 3.2, "mean_absolute_difference_in_changes_between_members_as_percent_of_their_mean_size": 10.8}, "r²SCAN against HSE06": {"on_each_member's_sign": {"agree": 3, "disagree": 0}, "on_each_pair's_order": {"agree": 3, "disagree": 0}, "mean_difference": 0.0267, "mean_absolute_difference_as_percent_of_the_mean_size": 2.4, "mean_absolute_difference_in_changes_between_members_as_percent_of_their_mean_size": 9.5}, "r²SCAN+rVV10 against HSE06": {"on_each_member's_sign": {"agree": 3, "disagree": 0}, "on_each_pair's_order": {"agree": 3, "disagree": 0}, "mean_difference": 0.0333, "mean_absolute_difference_as_percent_of_the_mean_size": 2.7, "mean_absolute_difference_in_changes_between_members_as_percent_of_their_mean_size": 10.1}, "RPBE against HSE06": {"on_each_member's_sign": {"agree": 3, "disagree": 0}, "on_each_pair's_order": {"agree": 3, "disagree": 0}, "mean_difference": -0.05, "mean_absolute_difference_as_percent_of_the_mean_size": 4.7, "mean_absolute_difference_in_changes_between_members_as_percent_of_their_mean_size": 21.6}}}, {"quantity": "the reverse barrier, in eV", "methods_and_checks": ["Plane-wave PAW DFT, with waves that fade out about a cutoff of 510 eV and end at 561, the one k-point (¼, ¼, ¼) and 0.01 eV of Gaussian smearing. A learned potential proposed each route, and r²SCAN and HSE06 each relaxed its ends and its elastic band, unless a member's note says otherwise. The other hybrids are single points on HSE06's path, and the other functionals on r²SCAN's. Each member has its own lowest route, so the partner atoms can differ, as well as what the series changes. A route has a start and an end. Each is this route's own local minimum, with the reactants or the products side by side, and their lowest form can lie well under it. Against 10 measured activation energies of H₂'s reaction with dangling bonds and of the H's loss, with zero-point terms, HSE06 was 0.35 eV off on average (16% of their size). That missed our marks, but beat predicting no change between like cases. The others' mean misses were: HISS 0.36 eV (17%), r²SCAN 0.39 eV (18%). At the Si and Ge of a channel, its barriers counted from H₂ in the gas were on average 0.33 eV too low (21%), and its energies to free an H atom 0.48 eV too high (18%). Some of the measured barriers count from H₂ dissolved in the oxide, which could move that first error by 0.1 eV (6%) either way. Those are all in Si, SiGe, SiC or SiO₂, and no other material's, passivant's or step's energy was checked."], "members": [{"member": "HF", "note": "The step is Si–O + HF → Si–F + H–O. The two paths differ in whether Ga137–F267 and Ga137–O151 change, so some of the functionals' spread may come from that.", "HSE06": 2.22, "HISS": 2.38, "r²SCAN": 2.28, "r²SCAN+rVV10": 2.28, "RPBE": 2.19}, {"member": "H₂O", "note": "The step is Si–O + H₂O → Si–OH + H–O. In HSE06 the molecule starts bonded to Ga136, 1.26 eV under the separated parts, so the barrier from the start includes freeing it from there. In HSE06 and r²SCAN the program warned that an end may lie above its minimum, which would make the barrier from it too low. In HSE06 the path passes a well of at least 1.48 eV, so it is more than one step, and only one of its tops was climbed. In HSE06 the path dips at least 0.26 eV under its end on that side of the top, so the barrier from that dip is higher. In r²SCAN the path passes a well of at least 0.96 eV, so it is more than one step, and only one of its tops was climbed. In r²SCAN another route's end, with the products placed otherwise, lies 0.10 eV under this one's, so the barrier from there is that much higher.", "HSE06": 1.89, "HISS": 1.96, "r²SCAN": 2.01, "r²SCAN+rVV10": 2.03, "RPBE": 1.97}, {"member": "NH₃", "note": "The step is Si–O + NH₃ → Si–NH₂ + H–O. In HSE06 the molecule starts bonded to Ga136, 1.34 eV under the separated parts, so the barrier from the start includes freeing it from there.", "HSE06": 3.05, "HISS": 3.22, "r²SCAN": 2.99, "r²SCAN+rVV10": 2.99, "RPBE": 2.84}], "agreement": {"margin": 0.05, "all methods": {"on_each_member's_sign": {"agree": 3, "disagree": 0}, "on_each_pair's_order": {"agree": 3, "disagree": 0}}, "HISS against HSE06": {"on_each_member's_sign": {"agree": 3, "disagree": 0}, "on_each_pair's_order": {"agree": 3, "disagree": 0}, "mean_difference": 0.133, "mean_absolute_difference_as_percent_of_the_mean_size": 5.6, "mean_absolute_difference_in_changes_between_members_as_percent_of_their_mean_size": 8.6}, "r²SCAN against HSE06": {"on_each_member's_sign": {"agree": 3, "disagree": 0}, "on_each_pair's_order": {"agree": 3, "disagree": 0}, "mean_difference": 0.04, "mean_absolute_difference_as_percent_of_the_mean_size": 3.4, "mean_absolute_difference_in_changes_between_members_as_percent_of_their_mean_size": 15.5}, "r²SCAN+rVV10 against HSE06": {"on_each_member's_sign": {"agree": 3, "disagree": 0}, "on_each_pair's_order": {"agree": 3, "disagree": 0}, "mean_difference": 0.0467, "mean_absolute_difference_as_percent_of_the_mean_size": 3.6, "mean_absolute_difference_in_changes_between_members_as_percent_of_their_mean_size": 17.2}, "RPBE against HSE06": {"on_each_member's_sign": {"agree": 3, "disagree": 0}, "on_each_pair's_order": {"agree": 3, "disagree": 0}, "mean_difference": -0.0533, "mean_absolute_difference_as_percent_of_the_mean_size": 4.5, "mean_absolute_difference_in_changes_between_members_as_percent_of_their_mean_size": 25.0}}}, {"quantity": "the reaction energy, in eV", "methods_and_checks": ["Plane-wave PAW DFT, with waves that fade out about a cutoff of 510 eV and end at 561, the one k-point (¼, ¼, ¼) and 0.01 eV of Gaussian smearing. A learned potential proposed each route, and r²SCAN and HSE06 each relaxed its ends and its elastic band, unless a member's note says otherwise. The other hybrids are single points on HSE06's path, and the other functionals on r²SCAN's. Each member has its own lowest route, so the partner atoms can differ, as well as what the series changes. A route has a start and an end. Each is this route's own local minimum, with the reactants or the products side by side, and their lowest form can lie well under it. Against 10 measured activation energies of H₂'s reaction with dangling bonds and of the H's loss, with zero-point terms, HSE06 was 0.35 eV off on average (16% of their size). That missed our marks, but beat predicting no change between like cases. The others' mean misses were: HISS 0.36 eV (17%), r²SCAN 0.39 eV (18%). At the Si and Ge of a channel, its barriers counted from H₂ in the gas were on average 0.33 eV too low (21%), and its energies to free an H atom 0.48 eV too high (18%). Some of the measured barriers count from H₂ dissolved in the oxide, which could move that first error by 0.1 eV (6%) either way. Those are all in Si, SiGe, SiC or SiO₂, and no other material's, passivant's or step's energy was checked."], "members": [{"member": "HF", "note": "The step is Si–O + HF → Si–F + H–O. The two paths differ in whether Ga137–F267 and Ga137–O151 change, so some of the functionals' spread may come from that.", "HSE06": -0.29, "HISS": -0.43, "r²SCAN": -0.31, "r²SCAN+rVV10": -0.3, "RPBE": -0.18}, {"member": "H₂O", "note": "The step is Si–O + H₂O → Si–OH + H–O. In HSE06 the molecule starts bonded to Ga136, 1.26 eV under the separated parts, so the barrier from the start includes freeing it from there. In HSE06 and r²SCAN the program warned that an end may lie above its minimum, which would make the barrier from it too low. In HSE06 the path passes a well of at least 1.48 eV, so it is more than one step, and only one of its tops was climbed. In HSE06 the path dips at least 0.26 eV under its end on that side of the top, so the barrier from that dip is higher. In r²SCAN the path passes a well of at least 0.96 eV, so it is more than one step, and only one of its tops was climbed. In r²SCAN another route's end, with the products placed otherwise, lies 0.10 eV under this one's, so the barrier from there is that much higher.", "HSE06": 0.28, "HISS": 0.25, "r²SCAN": 0.25, "r²SCAN+rVV10": 0.24, "RPBE": 0.23}, {"member": "NH₃", "note": "The step is Si–O + NH₃ → Si–NH₂ + H–O. In HSE06 the molecule starts bonded to Ga136, 1.34 eV under the separated parts, so the barrier from the start includes freeing it from there.", "HSE06": 0.36, "HISS": 0.36, "r²SCAN": 0.37, "r²SCAN+rVV10": 0.37, "RPBE": 0.32}], "agreement": {"margin": 0.05, "all methods": {"on_each_member's_sign": {"agree": 3, "disagree": 0}, "on_each_pair's_order": {"agree": 3, "disagree": 0}}, "HISS against HSE06": {"on_each_member's_sign": {"agree": 3, "disagree": 0}, "on_each_pair's_order": {"agree": 3, "disagree": 0}, "mean_difference": -0.0567, "mean_absolute_difference_as_percent_of_the_mean_size": 18.3, "mean_absolute_difference_in_changes_between_members_as_percent_of_their_mean_size": 21.5}, "r²SCAN against HSE06": {"on_each_member's_sign": {"agree": 3, "disagree": 0}, "on_each_pair's_order": {"agree": 3, "disagree": 0}, "mean_difference": -0.0133, "mean_absolute_difference_as_percent_of_the_mean_size": 6.5, "mean_absolute_difference_in_changes_between_members_as_percent_of_their_mean_size": 6.2}, "r²SCAN+rVV10 against HSE06": {"on_each_member's_sign": {"agree": 3, "disagree": 0}, "on_each_pair's_order": {"agree": 3, "disagree": 0}, "mean_difference": -0.0133, "mean_absolute_difference_as_percent_of_the_mean_size": 6.5, "mean_absolute_difference_in_changes_between_members_as_percent_of_their_mean_size": 7.7}, "RPBE against HSE06": {"on_each_member's_sign": {"agree": 3, "disagree": 0}, "on_each_pair's_order": {"agree": 3, "disagree": 0}, "mean_difference": 0.00667, "mean_absolute_difference_as_percent_of_the_mean_size": 21.5, "mean_absolute_difference_in_changes_between_members_as_percent_of_their_mean_size": 24.6}}}, {"quantity": "the top's height over the separated reactants, with the site neutral, any molecule in the gas and any carrier at the band edge of GaN, in eV", "methods_and_checks": ["Plane-wave PAW DFT, with waves that fade out about a cutoff of 510 eV and end at 561, the one k-point (¼, ¼, ¼) and 0.01 eV of Gaussian smearing. A learned potential proposed each route, and r²SCAN and HSE06 each relaxed its ends and its elastic band, unless a member's note says otherwise. The other hybrids are single points on HSE06's path, and the other functionals on r²SCAN's. Each member has its own lowest route, so the partner atoms can differ, as well as what the series changes. A route has a start and an end. Each is this route's own local minimum, with the reactants or the products side by side, and their lowest form can lie well under it. Against 10 measured activation energies of H₂'s reaction with dangling bonds and of the H's loss, with zero-point terms, HSE06 was 0.35 eV off on average (16% of their size). That missed our marks, but beat predicting no change between like cases. The others' mean misses were: HISS 0.36 eV (17%), r²SCAN 0.39 eV (18%). At the Si and Ge of a channel, its barriers counted from H₂ in the gas were on average 0.33 eV too low (21%), and its energies to free an H atom 0.48 eV too high (18%). Some of the measured barriers count from H₂ dissolved in the oxide, which could move that first error by 0.1 eV (6%) either way. Those are all in Si, SiGe, SiC or SiO₂, and no other material's, passivant's or step's energy was checked."], "members": [{"member": "HF", "note": "The step is Si–O + HF → Si–F + H–O. The two paths differ in whether Ga137–F267 and Ga137–O151 change, so some of the functionals' spread may come from that.", "HSE06": 1.4, "HISS": 1.37, "r²SCAN": 1.2, "r²SCAN+rVV10": 1.04, "RPBE": 1.8}, {"member": "H₂O", "note": "The step is Si–O + H₂O → Si–OH + H–O. In HSE06 the molecule starts bonded to Ga136, 1.26 eV under the separated parts, so the barrier from the start includes freeing it from there. In HSE06 and r²SCAN the program warned that an end may lie above its minimum, which would make the barrier from it too low. In HSE06 the path passes a well of at least 1.48 eV, so it is more than one step, and only one of its tops was climbed. In HSE06 the path dips at least 0.26 eV under its end on that side of the top, so the barrier from that dip is higher. In r²SCAN the path passes a well of at least 0.96 eV, so it is more than one step, and only one of its tops was climbed. In r²SCAN another route's end, with the products placed otherwise, lies 0.10 eV under this one's, so the barrier from there is that much higher.", "HSE06": 0.91, "HISS": 0.79, "r²SCAN": 0.77, "r²SCAN+rVV10": 0.56, "RPBE": 1.48}, {"member": "NH₃", "note": "The step is Si–O + NH₃ → Si–NH₂ + H–O. In HSE06 the molecule starts bonded to Ga136, 1.34 eV under the separated parts, so the barrier from the start includes freeing it from there.", "HSE06": 2.07, "HISS": 2.07, "r²SCAN": 1.79, "r²SCAN+rVV10": 1.52, "RPBE": 2.43}], "agreement": {"margin": 0.05, "all methods": {"on_each_member's_sign": {"agree": 3, "disagree": 0}, "on_each_pair's_order": {"agree": 3, "disagree": 0}}, "HISS against HSE06": {"on_each_member's_sign": {"agree": 3, "disagree": 0}, "on_each_pair's_order": {"agree": 3, "disagree": 0}, "mean_difference": -0.05, "mean_absolute_difference_as_percent_of_the_mean_size": 3.4, "mean_absolute_difference_in_changes_between_members_as_percent_of_their_mean_size": 10.3}, "r²SCAN against HSE06": {"on_each_member's_sign": {"agree": 3, "disagree": 0}, "on_each_pair's_order": {"agree": 3, "disagree": 0}, "mean_difference": -0.207, "mean_absolute_difference_as_percent_of_the_mean_size": 14.2, "mean_absolute_difference_in_changes_between_members_as_percent_of_their_mean_size": 12.1}, "r²SCAN+rVV10 against HSE06": {"on_each_member's_sign": {"agree": 3, "disagree": 0}, "on_each_pair's_order": {"agree": 3, "disagree": 0}, "mean_difference": -0.42, "mean_absolute_difference_as_percent_of_the_mean_size": 28.8, "mean_absolute_difference_in_changes_between_members_as_percent_of_their_mean_size": 17.2}, "RPBE against HSE06": {"on_each_member's_sign": {"agree": 3, "disagree": 0}, "on_each_pair's_order": {"agree": 3, "disagree": 0}, "mean_difference": 0.443, "mean_absolute_difference_as_percent_of_the_mean_size": 30.4, "mean_absolute_difference_in_changes_between_members_as_percent_of_their_mean_size": 18.1}}}]}